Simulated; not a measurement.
{"formula": "KBaYSi2O7", "space_group": "P2_1/c", "property": "point defect", "of": {"defect": "Pr on Y's site"}, "method": {"name": "r²SCAN supercell at one k-point, searched from several starting structures in PBEsol, corrected for its size, and set against HSE06's band edges, with the 4f electrons of Pr held in the core, as many as Pr³⁺ has", "program": "VASP 6.6.1, with our DFT code for the band edges and the permittivity, and pydefect 0.10.1 for the correction", "known_error": "This sort of defect wasn't checked systematically, but donors' levels deeper than 0.1 eV were 0.4 eV from measured ones on average, and anion vacancies' 0.6 eV; any level at which the 4f shell of Pr gains or loses an electron is missing, and so is any charge that needs one, and localised holes were up to 0.8 eV too deep; formation energies were 0.5 eV off for Schottky and Frenkel pairs, nearly all in halides, and a like calculation of neutral oxygen vacancies was 0.8 eV off."}, "notes": ["Charges from +2 to −2 were calculated, in a supercell of 96 atoms whose images lie 11.3 Å apart. There, at one mean-value k-point, away from Γ, VASP relaxed 17 defect structures with PBEsol, and then, with r²SCAN, the best at each charge that the defect held. A relaxation stops, often at its first step in the second functional, once it is predicted to gain under 4 meV more in the first or 8 meV in the second, and that gain is counted. One that runs out of steps may have up to 50 meV left. The size correction (after Kumagai and Oba) uses a static permittivity of 9.0 to 11.9 by axis.", "The competing phases have Pr only as trivalent, so a real phase with another valence could raise the defect's least cost.", "The 4f electrons of Pr are held in the core, so any band edge, level or trapping that they would bring is left out.", "An electron that might trap itself beside it wasn't sought. Only the nearest neighbours are listed, so longer bonds may be left out. HSE06 often makes so wide a gap too narrow, by a few tenths of an eV or, in the widest, by over 2 eV, so levels may lie further from one edge or both than is given, and one just inside the true gap may be missed. The edges' error also passes into the formation energies of charged states, and of those with a shallow or localised carrier.", "The remaining notes are on the crystal's structure and ground state.", "The gap in r²SCAN is typically 20 to 30% too narrow, by our tests."], "caution": "Some of these results are doubtful; see the notes after them.", "structure": {"cell": {"a": 9.78, "b": 5.729, "c": 14.237, "beta": 117.01}, "sites": [["K", "4e", 0.0041, 0.2347, 0.1351], ["Ba", "4e", 0.4648, 0.2309, 0.328], ["Y", "4e", 0.2612, 0.2406, 0.5218], ["Si", "4e", 0.171, 0.7447, 0.1464], ["Si", "4e", 0.3265, 0.7287, 0.3786], ["O", "4e", 0.0088, 0.2404, 0.4361], ["O", "4e", 0.1777, 0.7029, 0.7638], ["O", "4e", 0.2577, 0.0013, 0.6513], ["O", "4e", 0.2639, 0.5395, 0.6271], ["O", "4e", 0.2998, 0.0347, 0.9083], ["O", "4e", 0.3239, 0.5807, 0.9612], ["O", "4e", 0.4798, 0.7431, 0.3613]], "relaxed_in": "r²SCAN", "starting_structure": "a measured one from the Crystallography Open Database"}, "values": {"host_band_gap_eV": 6.49, "stable_charges": [1, 0], "transition_levels": [{"charges": "+1/0", "above_valence_band_eV": 0.9, "below_conduction_band_eV": 5.59, "kind": "hole localised at the defect"}], "formation_energy_with_fermi_level_at_valence_band_top_eV": {"+1": -0.71, "0": 0.18}, "formation_energy_with_fermi_level_in_mid_gap_eV": 0.18, "growth_for_these_energies": {"favours_the_defect": "most", "chemical_potentials_from_elements_at_0_K_eV": {"Pr": -2.23, "Y": -3.09}, "in_equilibrium_with": ["solid Ba₂SiO₄ from the Materials Project", "solid BaSiO₃ from the Materials Project", "solid K₃PrSi₂O₇ (structure by analogy)", "solid KPr₉Si₆O₂₆ from the Materials Project"]}, "unpaired_electrons_outside_4f_shells": {"+1": 1, "0": 0}, "capture_of_a_carrier": {"charge_before": 1, "captures": "electron", "zero_phonon_line_eV": 5.59, "relaxation_energy_eV": 1.38, "mean_phonon_energy_meV": 66, "huang_rhys_factor": 20.8, "classical_barrier_to_nonradiative_capture_eV": 3.21, "emission_peak_if_radiative_eV": 4.21, "emission_width_at_300_K_eV": 0.77}}, "ground_state": {"method": "r²SCAN", "program": "our DFT code", "energy_above_hull_meV_per_atom": 0, "magnetic_order": "none"}, "notes_on_the_results": {"notes": ["Aligned by the mean electrostatic potential, HSE06's valence-band top lies 0.79 eV below r²SCAN's, and its conduction-band bottom 0.22 eV above r²SCAN's, whose gap is 5.47 eV with the supercell's settings. Unless it is said below, a deep level stays put while those edges move, so its depth changes by that edge's shift.", "At the level (+1/0) the hole is localised on a single O (one with 3 K, 1 Si and 1 Y neighbours). Its energy is taken from the orbital that it empties, in the distorted cell with that orbital filled, since r²SCAN would spread it out, and moves with the valence-band top from r²SCAN to HSE06.", "At a charge of 0, it has 6 O at 2.28 to 2.42 Å, where Y had 6 O at 2.20 to 2.32 Å. At a charge of +1 the defect has the localised hole. 77% of its orbital is on one O, with 16% in all on two more O nearby. The first O's bond to Si, of 1.61 Å, lengthens by 0.06 Å, its bond to Y, of 2.21 Å, lengthens by 0.26 Å, and its 3 bonds to K, of 2.90 to 3.08 Å, lengthen by between 0.07 and 0.23 Å. The O moves 0.20 Å relative to those neighbours.", "At a charge of +1 the defect can capture an electron from the conduction-band bottom, which frees 5.59 eV. The atoms then move, by 3.5 amu^½ Å in mass-weighted distance, and give 1.38 eV to phonons, so the emission peaks at 4.21 eV. Of that relaxation, 0.41 eV is the correction for the cell's size, mostly for the ions' polarisation beyond it. The motion and its forces are only those within the cell. By the forces that set off that motion, the phonons' mean energy is 66 meV, and so the Huang–Rhys factor is 21. That makes the band 0.71 eV wide at half its height in the cold, and 0.77 eV at 300 K. The two states' parabolas cross 3.2 eV up, which is the classical barrier to capture without light. Any error in HSE06's gap passes into these energies. Stiff modes rule the phonons' mean energy, so the Huang–Rhys factor is a lower bound. This isn't the light of a transition within Pr's own d or f shells, which wasn't calculated. In our tests in GaN, this method's emission peaks were 0.15 to 0.9 eV too low.", "By this method a hole also traps itself in the perfect crystal, by 0.70 eV, so no more than the rest of its depth binds it to the defect.", "With the Fermi level at the valence-band top, the formation energy is 0.40 eV at a charge of +2. By these runs that charge is never stable, and in a larger cell the defect may not keep it.", "O₂ is taken as no richer than at 1000 K and 1 bar, and all else is at 0 K. With the Fermi level less than 0.71 eV above the valence-band top its energy is below zero, so it would form until it had pushed the Fermi level back."]}, "run_times": {"this_property": ["Our DFT code, r²SCAN single point (48 atoms, 18 k-points): 10 s on 16 vCPUs (AMD EPYC).", "Our DFT code, HSE06 single point (48 atoms, 8 k-points): 2.5 min on 32 vCPUs (AMD EPYC).", "Our DFT code, r²SCAN single point with band energies (48 atoms, 30 k-points, bands at 4 k-points): 16 s on 16 vCPUs (AMD EPYC).", "Our DFT code, r²SCAN DFPT Γ-point phonons, permittivity and Born charges with their ground state (48 atoms, 18 k-points, further k-points of its own for the field's response): 2.6 min on 16 vCPUs (AMD EPYC).", "pydefect, finite-size charge corrections, 21 runs: 2 to 5 s each on 4 vCPUs, summing to 62 s.", "Its runs, timed or not, include those on the perfect crystal, and any on an element, but not those behind its hull of competing phases."]}}